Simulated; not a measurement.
{"formula": "Ca9In4H", "space_group": "I4/m", "property": "optical response and colour of a metal", "method": {"name": "r²SCAN", "program": "dft", "known_error": "In our tests on 21 metals, its reflectance near 633 nm missed the measured one by 4 percentage points in the median, but by 19 to 28 in copper, TiN and AuAl₂, and in an earlier test by 38 in VN."}, "notes": ["The spectrum is that of independent particles, without local fields or spin–orbit coupling. The free electrons' damping isn't calculated, but taken as 0.1 eV. The transitions between bands are smeared by 0.1 eV, and their lifetimes, which would smooth peaks and dips, are left out.", "A reflectance is a flat surface's at normal incidence, and the colour is that of its mirror reflection in daylight. They and ε are means over polarisations. The film is free-standing and has that mean ε, and the sunlight is AM1.5G. The sphere is far smaller than the wavelength, and a value for a range is a mean over photon energy.", "The lowest plasmon is taken as the first energy at which ε₁ rises through zero with an ε₂ under 2, or under 5 if that zero is sharp. The strongest peak of energy loss can lie far higher. Over 8 eV ε₁ often grazes zero, so the plasmon can be many eV wide, and another zero could have counted. Its energy hasn't been tested against measurement."], "values": {"unscreened_plasma_energy_of_free_electrons_eV": 1.84, "least_unscreened_plasma_energy_over_polarisations_eV": 1.57, "polarisation_of_plasmon_and_onset": "across c", "lowest_plasmon_eV": 10.5, "interband_onset_eV": null, "reflectance_percent": {"450 nm": 49, "550 nm": 54, "633 nm": 59, "650 nm": 59}, "permittivity_at_633_nm": {"ε1": -6.3, "ε2": 14}, "interband_ε2": {"0.5 eV": 33, "0.75 eV": 24, "1 eV": 33, "1.25 eV": 26, "1.5 eV": 20, "2 eV": 13, "3 eV": 5.9, "5 eV": 4.1}, "plasmonic_quality_−ε1/ε2_at_633_nm": 0.45, "colour_CIELAB": {"L*": 79, "a*": 1, "b*": 6, "C*": 6}, "sunlight_absorbed_by_an_opaque_piece_percent": 44, "daylight_through_a_10_nm_film_percent": 38, "width_of_hyperbolic_range_eV": 0.0, "absorption_of_a_small_sphere_in_water_um2_per_um3": {"400 to 700 nm": 31, "700 to 1350 nm": 5.9}, "mean_interband_ε2_from_800_to_2500_nm": 27}, "structure": {"cell": {"a": 12.497, "c": 5.37}, "sites": [["Ca", "2a", 0, 0, 0], ["Ca", "8h", 0.1135, 0.3778, 0], ["Ca", "8h", 0.3174, 0.5993, 0], ["In", "8h", 0.0995, 0.7621, 0], ["H", "2b", 0, 0, 0.5]], "relaxed_in": "r²SCAN", "starting_structure": "a calculated one, made by putting other elements into a structure from the Materials Project or the Crystallography Open Database and relaxing it with the learned potential PET-OMat"}, "ground_state": {"method": "r²SCAN", "program": "dft", "energy_above_hull_meV_per_atom": 8, "magnetic_order": "none"}, "notes_on_the_results": {"notes": ["The free electrons' plasma energy is 1.84 eV (2.0 across c and 1.6 along c). The plasmon is given for light polarised across c, where the crystal conducts best. That polarisation's ε₁ first rises through zero at 0.65 eV, but with an ε₂ of 26 that is too damped to count as a plasmon. The lowest zero that is sharp, or has little loss, is the plasmon at 10.50 eV.", "Up to 8 eV, the mean ε₂ of the transitions between bands has a local peak of 34 at 1.0 eV. For light polarised across c, the ε₂ of the transitions between bands is already over 1 at 0.3 eV, the lowest energy that is looked at, so no onset is given. A clear window, in which it stays under 1 just above the plasmon, is looked for only where the plasmon lies under 5 eV.", "At 633 nm, depending on the polarisation, it reflects 60% across c and 57% along c, a contrast of 2 points by the unrounded values.", "The absorption of a small sphere of it in water has no strong, clear peak between 0.5 and 5 eV, but rises to 91 μm² per μm³ by 5 eV. The sphere's plasmon needs ε₁ near −3.5 and a small ε₂.", "From 1.11 eV to 1.73 eV, ε₁ is negative for one polarisation and positive for another, and that is the widest of several such stretches. But to count as hyperbolic it has to be larger in size than ε₂ in both, and no such range is 0.05 eV wide. Within that stretch it comes nearest at 1.52 eV, where ε is −7.1 + 20i across c and 7.5 + 20i along c."]}, "run_times": {"this_property": ["r²SCAN single point with independent-particle optics (14 atoms, 160 k-points, 80-point k-mesh for the optics, 231 bands, k·p interpolation between the k-points): 3.5 min on 4 vCPUs (Intel Xeon)."]}}